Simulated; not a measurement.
{"formula": "HfTi3Nb2", "space_group": "C2/m", "property": "magnetic ground state among collinear orders", "method": {"name": "r²SCAN", "program": "dft", "known_error": "On metals with no moment on V to Ni or in an f shell in our tests, it told rightly whether a magnet has a net moment or is an antiferromagnet in 4 of 7, gave moments to 7 of 18 that have no magnetic order, and made weak magnets' moments several times too large. Its competing phases and elements may have used any of our builds. Put on one zero, their energies agreed within 0.13 meV per atom in nine of ten, but about one magnetic run in fifty ended in another state."}, "notes": ["The moments are spins alone, and a site's is that within a sphere whose radius is about 0.4 of its atom's shortest bond.", "A label such as Ti1 counts that element's sites, in the structure's order.", "The values with spin–orbit coupling rest on a further run, with no atom moved and the spins started along c. All the others leave it out.", "r²SCAN can give a metal moments that are too large, or that the real one lacks, and can choose the wrong order."], "caution": "Some of these results are doubtful; see the notes after them.", "values": {"magnetic_order": "antiferromagnetic", "kind_of_order_is_decided_in_this_method": true, "net_moment_μB_per_formula_unit": 0.0, "site_moments_μB": {"Hf": [0.1, -0.1], "Ti1": [0.81, -0.81], "Ti2": [0.65, -0.65], "Ti3": [0.65, -0.65], "Nb1": [0.1, -0.1], "Nb2": [0.12, -0.12]}, "with_spin_orbit": {"sizes_of_spin_moments_μB": {"Ti": {"from": 0.64, "to": 0.8}}}, "without_it_on_the_same_k_points": {"sizes_of_spin_moments_μB": {"Ti": {"from": 0.65, "to": 0.81}}}, "list_of_orders": [{"order": "the ground state's order (spins opposed in none of the Ti3–Ti3 pairs at 2.77 Å, all of the Ti1–Ti1 pairs at 2.79 Å and none of the Ti2–Ti3 pairs at 2.81 Å)", "energy_meV_per_magnetic_atom": -0.3}, {"order": "parallel spins", "energy_meV_per_magnetic_atom": 0}, {"order": "spins opposed in all of the Ti3–Ti3 pairs at 2.77 Å, none of the Ti1–Ti1 pairs at 2.79 Å and none of the Ti2–Ti3 pairs at 2.81 Å (0.2 to 0.9 μB on Ti)", "energy_meV_per_magnetic_atom": 4.1}]}, "structure": {"cell": {"a": 10.056, "b": 4.749, "c": 9.286, "beta": 93.41}, "sites": [["Hf", "4i", 0.0874, 0, 0.3735], ["Ti", "4i", 0.0859, 0, 0.887], ["Ti", "4i", 0.254, 0, 0.1214], ["Ti", "4i", 0.4054, 0, 0.3804], ["Nb", "4i", 0.2431, 0, 0.6484], ["Nb", "4i", 0.4195, 0, 0.8777]], "relaxed_in": "r²SCAN", "starting_structure": "a calculated one from the Alexandria database"}, "ground_state": {"method": "r²SCAN", "program": "dft", "energy_above_hull_meV_per_atom": 89}, "notes_on_the_results": {"notes": ["By their coarse meshes of k-points, the list's energies can be several meV off.", "Spins are parallel out to 2.77 Å, and opposed in all of the Ti1–Ti1 pairs at 2.80 Å and in none of the Ti3–Ti3 pairs at 2.84 Å.", "This is the lowest state found from 37 collinear starts. The list's distances and energies, per Ti, are from rougher runs with fewer k-points, on the structure relaxed from parallel spins. With the two compared states relaxed and with the full k-points, this state lies 4.3 meV per Ti below parallel spins. The list leaves out further states, from +4.4 up."]}}